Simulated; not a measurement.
{"formula": "Tl2HfBr6", "space_group": "R-3", "property": "spin–orbit splittings at the band edges", "method": {"name": "r²SCAN with spin–orbit coupling", "program": "dft", "known_error": "In our tests on 11 semiconductors with no atom heavier than tellurium, r²SCAN's split-off energies were typically 5% under the measured ones (in Carrier and Wei, arXiv:cond-mat/0403409), while its gaps are usually too narrow, and its spin splittings have had only one test against measurement (Sakano et al., arXiv:1205.3005)."}, "notes": ["The bands, and so the gap, were made self-consistent with spin–orbit coupling, with no atom moved.", "The crystal has an inversion, which with time reversal keeps every level twofold, so no band's spins are split.", "Coordinates of k are in the reciprocal axes of the conventional cell.", "The remaining notes are on the crystal's structure and ground state.", "The gap of a halide in r²SCAN+rVV10 is typically 25 to 35% too narrow, by our tests.", "With spin–orbit coupling a gap in r²SCAN+rVV10 is usually too narrow, so it needn't be nearer the real one than the gap without."], "caution": "The crystal's structure or ground state is in some doubt; see the notes after the results.", "structure": {"cell": {"a": 7.437, "c": 17.742}, "sites": [["Tl", "6c", 0, 0, 0.2557], ["Hf", "3a", 0, 0, 0], ["Br", "18f", 0.113, 0.3266, 0.0839]], "relaxed_in": "r²SCAN+rVV10", "starting_structure": "a calculated one, made by putting other elements into a structure from the Materials Project or the Crystallography Open Database and relaxing it with the learned potential PET-OMat"}, "values": {"r²SCAN_gap_without_the_coupling_eV": 3.38, "r²SCAN_gap_with_the_coupling_eV": 3.26, "valence_top_at": "near k = (0.06, 0.15, 0.32)", "conduction_bottom_at": "Γ", "valence_spin_splitting_meV": 0, "valence_spin_splitting_coefficient_α_eV_Å": 0, "conduction_split_off_energy_eV": 0.16, "conduction_spin_splitting_meV": 0, "conduction_spin_splitting_coefficient_α_eV_Å": 0}, "ground_state": {"method": "r²SCAN+rVV10", "program": "dft", "energy_above_hull_meV_per_atom": 0, "magnetic_order": "none"}, "notes_on_the_results": {"notes": ["Without the coupling, the conduction edge at Γ has three levels within 1.0 meV. With it, the second pair of levels there lies 9.0 meV higher than the first, and the third 168 meV higher. That fits one threefold level which the crystal field has split, with a split-off energy of 163 meV, though the levels' orbitals weren't examined.", "Without the coupling, the valence edge isn't a threefold level that lies clear of the other bands, so it gets no split-off energy.", "The remaining notes are on the crystal's structure and ground state.", "The crystal's relaxation moved far from the starting structure.", "The crystal's strongest bonds, judged by their lengths, formed layers before its relaxation, and now form a three-dimensional network."]}, "run_times": {"this_property": ["r²SCAN single point, 2 runs (9 atoms): 6 s (50 k-points) and 9 s (5×5×5 k-mesh) on 4 vCPUs (Intel Xeon 6975P-C).", "r²SCAN single point with band energies, 3 runs (9 atoms, 50 k-points): from 5 s (bands at 15 k-points) to 13 s (bands at 41 k-points) on 4 vCPUs, summing to 27 s.", "r²SCAN+SOC single point with band energies (9 atoms, 50 k-points, with a search for the band edges over many further k-points): 8 s on 16 vCPUs (AMD EPYC).", "Together these used 4.9 vCPU-minutes."]}}